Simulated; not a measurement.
{"material": "amorphous Ga₀.₈Al₀.₂O₁.₅ on GaN", "family": "amorphous insulators on GaN and silicon carbide", "design": {"channel": "GaN", "host": "Ga", "guest": "Al", "share": 0.2, "nitrogen": 0}, "what": "one periodic stack of amorphous Ga₀.₈Al₀.₂O₁.₅ and GaN(0001), with two interfaces", "formula": "Al10Ga160H18N120O84", "method": "Quenched from the melt with the learned potential PET-MAD, and partly relaxed in r²SCAN with the channel's inner planes held. The barriers use this stack's line-up, HSE06 edges for the channel, and dielectric-dependent PBE0 edges for the vibrating glass. The channel is two mirrored halves, whose backs are capped with hydrogen and face each other across a gap.", "check_against_measurements": {"summary": "Barriers for holes were compared with 18 photoemission values from three groups, mostly of simple oxides on GaN. A change of insulator within one group's values was 0.63 eV off, against 1.03 eV for predicting no change, but among the metal oxides alone it was hardly better than predicting no change. Barriers for electrons failed the same check (1.6 eV off, no better than no change), and oxynitrides, the interface's own dipole and the other properties are unchecked.", "properties": {"barrier for holes": {"bar": "missed, with an error in a change of 0.63 eV, where 0.5 was allowed and predicting no change gives 1.03", "least_change_taken_as_resolved": "0.65 eV"}}, "failed": {"barrier for electrons": "an error in a change of 1.63 eV, against a bar of 0.50 and 1.60 for predicting no change"}}, "known_limit": "Against 12 measured cases on GaN and SiC, ten of this method's conduction edges were within about 0.8 eV, as often high as low. MgO's was about 3 eV too low, and that of an oxide of Al and Ti 1.5 eV too high. So a change in the barrier for electrons between insulators was no better than predicting none.", "caveats": ["By our own rule, a cell is partly crystallised if its cations' strongest Bragg peak is over half a perfect crystal's. Glassy ones have 0.15 to 0.4 of it, and some lie between.", "The hybrid's gaps of these glasses can miss those of real films by about 2 eV either way. Silica's is 9.9 eV against a measured 8.9 (Afanas'ev and Stesmans, 2000), and MgO's barriers on GaN are 2.3 eV for holes and 0.1 for electrons, against a measured 1.2 and 2.8 (Supardan and colleagues, 2019)."], "against_photoemission": "This very pair wasn't compared. In the check's Ga₂O₃ on GaN, the insulator's conduction edge over the channel's valence edge is 0.38 eV below one group's measured value, and the barrier for holes is within 0.1 eV of one group's measured value. This design may miss by another amount.", "quench_ps": 14.1, "partly_crystallised": false, "strongest_bragg_peak_of_the_cations": 0.217, "barriers_ev": {"electrons": 0.41, "holes": 1.449}, "r2scan_gap_at_one_k_point_ev": 2.411, "largest_force_left_ev_angstrom": 0.127, "structure_from_learned_potential": {"lattice_angstrom": [[9.567, 5.524, 0.0], [-9.567, 5.524, 0.0], [0.0, 0.0, 45.78]], "sites_fractional": [["Ga", 0.999, 0.4941, 0.6135], ["Ga", 0.163, 0.8279, 0.6125], ["Ga", 0.997, 0.9982, 0.6113], ["Ga", 0.1672, 0.3317, 0.6114], ["Ga", 0.3332, 0.6627, 0.6122], ["Ga", 0.3338, 0.1645, 0.6127], ["Ga", 0.4997, 0.5, 0.6121], ["Ga", 0.6664, 0.8325, 0.6128], ["Ga", 0.5011, 0.9958, 0.6126], ["Ga", 0.6643, 0.3316, 0.613], ["Ga", 0.8316, 0.6647, 0.6128], ["Ga", 0.8353, 0.1707, 0.612], ["N", 0.1652, 0.6631, 0.5993], ["N", 0.3325, 0.995, 0.5995], ["N", 0.1665, 0.1635, 0.5984], ["N", 0.3339, 0.498, 0.5977], ["N", 0.5001, 0.83, 0.5983], ["N", 0.4983, 0.332, 0.5987], ["N", 0.6673, 0.667, 0.5987], ["N", 0.8312, 0.0006, 0.599], ["N", 0.6658, 0.1654, 0.5987], ["N", 0.8326, 0.4977, 0.5993], ["N", 0.998, 0.8309, 0.5983], ["N", 0.0006, 0.3326, 0.5976], ["Ga", 0.1664, 0.666, 0.5565], ["Ga", 0.3334, 0.9993, 0.5565], ["Ga", 0.167, 0.1666, 0.556], ["Ga", 0.3336, 0.4999, 0.5558], ["Ga", 0.5002, 0.8329, 0.5561], ["Ga", 0.4999, 0.3332, 0.5562], ["Ga", 0.6668, 0.6667, 0.5562], ["Ga", 0.8328, 0.0001, 0.5562], ["Ga", 0.6666, 0.1666, 0.5562], ["Ga", 0.8334, 0.4995, 0.5566], ["Ga", 0.9996, 0.8327, 0.556], ["Ga", 0.0001, 0.3336, 0.5557], ["N", 0.0, 0.5, 0.5422], ["N", 0.1667, 0.8333, 0.5422], ["N", 0.0, 0.0, 0.5422], ["N", 0.1667, 0.3333, 0.5422], ["N", 0.3333, 0.6667, 0.5422], ["N", 0.3333, 0.1667, 0.5422], ["N", 0.5, 0.5, 0.5422], ["N", 0.6667, 0.8333, 0.5422], ["N", 0.5, 0.0, 0.5422], ["N", 0.6667, 0.3333, 0.5422], ["N", 0.8333, 0.6667, 0.5422], ["N", 0.8333, 0.1667, 0.5422], ["Ga", 0.0, 0.5, 0.4994], ["Ga", 0.1667, 0.8333, 0.4994], ["Ga", 0.0, 0.0, 0.4994], ["Ga", 0.1667, 0.3333, 0.4994], ["Ga", 0.3333, 0.6667, 0.4994], ["Ga", 0.3333, 0.1667, 0.4994], ["Ga", 0.5, 0.5, 0.4994], ["Ga", 0.6667, 0.8333, 0.4994], ["Ga", 0.5, 0.0, 0.4994], ["Ga", 0.6667, 0.3333, 0.4994], ["Ga", 0.8333, 0.6667, 0.4994], ["Ga", 0.8333, 0.1667, 0.4994], ["N", 0.1667, 0.6667, 0.4854], ["N", 0.3333, 1.0, 0.4854], ["N", 0.1667, 0.1667, 0.4854], ["N", 0.3333, 0.5, 0.4854], ["N", 0.5, 0.8333, 0.4854], ["N", 0.5, 0.3333, 0.4854], ["N", 0.6667, 0.6667, 0.4854], ["N", 0.8333, 1.0, 0.4854], ["N", 0.6667, 0.1667, 0.4854], ["N", 0.8333, 0.5, 0.4854], ["N", 0.0, 0.8333, 0.4854], ["N", 1.0, 0.3333, 0.4854], ["Ga", 0.1667, 0.6667, 0.4427], ["Ga", 0.3333, 1.0, 0.4427], ["Ga", 0.1667, 0.1667, 0.4427], ["Ga", 0.3333, 0.5, 0.4427], ["Ga", 0.5, 0.8333, 0.4427], ["Ga", 0.5, 0.3333, 0.4427], ["Ga", 0.6667, 0.6667, 0.4427], ["Ga", 0.8333, 1.0, 0.4427], ["Ga", 0.6667, 0.1667, 0.4427], ["Ga", 0.8333, 0.5, 0.4427], ["Ga", 0.0, 0.8333, 0.4427], ["Ga", 1.0, 0.3333, 0.4427], ["N", 0.0, 0.5, 0.4287], ["N", 0.1667, 0.8333, 0.4287], ["N", 0.0, 0.0, 0.4287], ["N", 0.1667, 0.3333, 0.4287], ["N", 0.3333, 0.6667, 0.4287], ["N", 0.3333, 0.1667, 0.4287], ["N", 0.5, 0.5, 0.4287], ["N", 0.6667, 0.8333, 0.4287], ["N", 0.5, 0.0, 0.4287], ["N", 0.6667, 0.3333, 0.4287], ["N", 0.8333, 0.6667, 0.4287], ["N", 0.8333, 0.1667, 0.4287], ["Ga", 0.0, 0.5, 0.386], ["Ga", 0.1667, 0.8333, 0.386], ["Ga", 0.0, 0.0, 0.386], ["Ga", 0.1667, 0.3333, 0.386], ["Ga", 0.3333, 0.6667, 0.386], ["Ga", 0.3333, 0.1667, 0.386], ["Ga", 0.5, 0.5, 0.386], ["Ga", 0.6667, 0.8333, 0.386], ["Ga", 0.5, 0.0, 0.386], ["Ga", 0.6667, 0.3333, 0.386], ["Ga", 0.8333, 0.6667, 0.386], ["Ga", 0.8333, 0.1667, 0.386], ["N", 0.1667, 0.6667, 0.372], ["N", 0.3333, 1.0, 0.372], ["N", 0.1667, 0.1667, 0.372], ["N", 0.3333, 0.5, 0.372], ["N", 0.5, 0.8333, 0.372], ["N", 0.5, 0.3333, 0.372], ["N", 0.6667, 0.6667, 0.372], ["N", 0.8333, 1.0, 0.372], ["N", 0.6667, 0.1667, 0.372], ["N", 0.8333, 0.5, 0.372], ["N", 0.0, 0.8333, 0.372], ["N", 1.0, 0.3333, 0.372], ["H", 0.3333, 1.0, 0.3497], ["H", 0.1667, 0.1667, 0.3497], ["H", 0.3333, 0.5, 0.3497], ["H", 0.5, 0.8333, 0.3497], ["H", 0.6667, 0.6667, 0.3497], ["H", 0.6667, 0.1667, 0.3497], ["H", 0.8333, 0.5, 0.3497], ["H", 0.0, 0.8333, 0.3497], ["H", 1.0, 0.3333, 0.3497], ["Ga", 0.996, 0.4967, 0.0017], ["Ga", 0.163, 0.8306, 0.0], ["Ga", 0.0057, 0.9996, 0.0006], ["Ga", 0.1652, 0.332, 0.0034], ["Ga", 0.3306, 0.6613, 0.9976], ["Ga", 0.3403, 0.1717, 0.9999], ["Ga", 0.5022, 0.4989, 0.0005], ["Ga", 0.6657, 0.8268, 0.0002], ["Ga", 0.5002, 0.9968, 0.9996], ["Ga", 0.6644, 0.3311, 0.0014], ["Ga", 0.8351, 0.6745, 0.9968], ["Ga", 0.8307, 0.1609, 0.0012], ["N", 0.1655, 0.6638, 0.0136], ["N", 0.334, 0.9999, 0.0127], ["N", 0.1713, 0.1675, 0.0148], ["N", 0.3348, 0.4996, 0.014], ["N", 0.497, 0.8284, 0.0132], ["N", 0.5021, 0.3335, 0.0154], ["N", 0.6686, 0.6653, 0.0145], ["N", 0.835, 0.9962, 0.0134], ["N", 0.6643, 0.1633, 0.0147], ["N", 0.8313, 0.5035, 0.0126], ["N", 0.9999, 0.8317, 0.0146], ["N", 0.9957, 0.3291, 0.0153], ["Ga", 0.1674, 0.6667, 0.0563], ["Ga", 0.3336, 0.0003, 0.0561], ["Ga", 0.1676, 0.1663, 0.0571], ["Ga", 0.3345, 0.5012, 0.0567], ["Ga", 0.4994, 0.8323, 0.0561], ["Ga", 0.5, 0.3334, 0.0573], ["Ga", 0.6677, 0.6666, 0.0566], ["Ga", 0.8336, 0.9991, 0.0565], ["Ga", 0.666, 0.166, 0.057], ["Ga", 0.8329, 0.5016, 0.0561], ["Ga", 0.9995, 0.8324, 0.0567], ["Ga", 0.9991, 0.3326, 0.0575], ["N", 0.0, 0.5, 0.0707], ["N", 0.1667, 0.8333, 0.0707], ["N", 0.0, 0.0, 0.0707], ["N", 0.1667, 0.3333, 0.0707], ["N", 0.3333, 0.6667, 0.0707], ["N", 0.3333, 0.1667, 0.0707], ["N", 0.5, 0.5, 0.0707], ["N", 0.6667, 0.8333, 0.0707], ["N", 0.5, 0.0, 0.0707], ["N", 0.6667, 0.3333, 0.0707], ["N", 0.8333, 0.6667, 0.0707], ["N", 0.8333, 0.1667, 0.0707], ["Ga", 0.0, 0.5, 0.1135], ["Ga", 0.1667, 0.8333, 0.1135], ["Ga", 0.0, 0.0, 0.1135], ["Ga", 0.1667, 0.3333, 0.1135], ["Ga", 0.3333, 0.6667, 0.1135], ["Ga", 0.3333, 0.1667, 0.1135], ["Ga", 0.5, 0.5, 0.1135], ["Ga", 0.6667, 0.8333, 0.1135], ["Ga", 0.5, 0.0, 0.1135], ["Ga", 0.6667, 0.3333, 0.1135], ["Ga", 0.8333, 0.6667, 0.1135], ["Ga", 0.8333, 0.1667, 0.1135], ["N", 0.1667, 0.6667, 0.1274], ["N", 0.3333, 1.0, 0.1274], ["N", 0.1667, 0.1667, 0.1274], ["N", 0.3333, 0.5, 0.1274], ["N", 0.5, 0.8333, 0.1274], ["N", 0.5, 0.3333, 0.1274], ["N", 0.6667, 0.6667, 0.1274], ["N", 0.8333, 1.0, 0.1274], ["N", 0.6667, 0.1667, 0.1274], ["N", 0.8333, 0.5, 0.1274], ["N", 0.0, 0.8333, 0.1274], ["N", 1.0, 0.3333, 0.1274], ["Ga", 0.1667, 0.6667, 0.1702], ["Ga", 0.3333, 1.0, 0.1702], ["Ga", 0.1667, 0.1667, 0.1702], ["Ga", 0.3333, 0.5, 0.1702], ["Ga", 0.5, 0.8333, 0.1702], ["Ga", 0.5, 0.3333, 0.1702], ["Ga", 0.6667, 0.6667, 0.1702], ["Ga", 0.8333, 1.0, 0.1702], ["Ga", 0.6667, 0.1667, 0.1702], ["Ga", 0.8333, 0.5, 0.1702], ["Ga", 0.0, 0.8333, 0.1702], ["Ga", 1.0, 0.3333, 0.1702], ["N", 0.0, 0.5, 0.1842], ["N", 0.1667, 0.8333, 0.1842], ["N", 0.0, 0.0, 0.1842], ["N", 0.1667, 0.3333, 0.1842], ["N", 0.3333, 0.6667, 0.1842], ["N", 0.3333, 0.1667, 0.1842], ["N", 0.5, 0.5, 0.1842], ["N", 0.6667, 0.8333, 0.1842], ["N", 0.5, 0.0, 0.1842], ["N", 0.6667, 0.3333, 0.1842], ["N", 0.8333, 0.6667, 0.1842], ["N", 0.8333, 0.1667, 0.1842], ["Ga", 0.0, 0.5, 0.2269], ["Ga", 0.1667, 0.8333, 0.2269], ["Ga", 0.0, 0.0, 0.2269], ["Ga", 0.1667, 0.3333, 0.2269], ["Ga", 0.3333, 0.6667, 0.2269], ["Ga", 0.3333, 0.1667, 0.2269], ["Ga", 0.5, 0.5, 0.2269], ["Ga", 0.6667, 0.8333, 0.2269], ["Ga", 0.5, 0.0, 0.2269], ["Ga", 0.6667, 0.3333, 0.2269], ["Ga", 0.8333, 0.6667, 0.2269], ["Ga", 0.8333, 0.1667, 0.2269], ["N", 0.1667, 0.6667, 0.2409], ["N", 0.3333, 1.0, 0.2409], ["N", 0.1667, 0.1667, 0.2409], ["N", 0.3333, 0.5, 0.2409], ["N", 0.5, 0.8333, 0.2409], ["N", 0.5, 0.3333, 0.2409], ["N", 0.6667, 0.6667, 0.2409], ["N", 0.8333, 1.0, 0.2409], ["N", 0.6667, 0.1667, 0.2409], ["N", 0.8333, 0.5, 0.2409], ["N", 0.0, 0.8333, 0.2409], ["N", 1.0, 0.3333, 0.2409], ["H", 0.3333, 1.0, 0.2632], ["H", 0.1667, 0.1667, 0.2632], ["H", 0.3333, 0.5, 0.2632], ["H", 0.5, 0.8333, 0.2632], ["H", 0.6667, 0.6667, 0.2632], ["H", 0.6667, 0.1667, 0.2632], ["H", 0.8333, 0.5, 0.2632], ["H", 0.0, 0.8333, 0.2632], ["H", 1.0, 0.3333, 0.2632], ["Ga", 0.334, 0.4963, 0.6737], ["Ga", 0.1814, 0.7959, 0.8844], ["Al", 0.5733, 0.3513, 0.8674], ["O", 0.4099, 0.5379, 0.7528], ["O", 0.5212, 0.346, 0.7524], ["O", 0.4891, 0.6582, 0.6968], ["O", 0.046, 0.2167, 0.8013], ["O", 0.3961, 0.6536, 0.8679], ["O", 0.7398, 0.6913, 0.7521], ["O", 0.6321, 0.2178, 0.8603], ["O", 0.7913, 0.1414, 0.9612], ["O", 0.0333, 0.8979, 0.7556], ["O", 0.1995, 0.5984, 0.7461], ["Al", 0.1672, 0.6013, 0.7839], ["Ga", 0.6325, 0.268, 0.7628], ["Al", 0.429, 0.6112, 0.7891], ["Ga", 0.3992, 0.9005, 0.7853], ["O", 0.2153, 0.1915, 0.7488], ["O", 0.9923, 0.4891, 0.654], ["O", 0.1812, 0.4805, 0.9076], ["Ga", 0.8052, 0.3054, 0.9452], ["O", 0.1993, 0.7758, 0.7901], ["Ga", 0.3653, 0.3574, 0.7633], ["Ga", 0.6137, 0.1446, 0.8237], ["Ga", 0.4842, 0.0204, 0.7226], ["O", 0.9757, 0.9762, 0.907], ["O", 0.3142, 0.7853, 0.9095], ["O", 0.7441, 0.0868, 0.8194], ["Ga", 0.812, 0.3342, 0.8738], ["O", 0.4535, 0.7829, 0.7666], ["O", 0.1694, 0.4571, 0.697], ["O", 0.5399, 0.5044, 0.9618], ["O", 0.3449, 0.9925, 0.7491], ["O", 0.6349, 0.2988, 0.6526], ["Al", 0.5445, 0.3637, 0.9401], ["Ga", 0.1759, 0.2111, 0.7069], ["Ga", 0.5014, 0.8168, 0.6728], ["O", 0.1658, 0.3541, 0.6505], ["O", 0.2625, 0.9812, 0.913], ["O", 0.4926, 0.2758, 0.9033], ["O", 0.202, 0.0697, 0.8656], ["Ga", 0.1316, 0.4654, 0.9456], ["O", 0.973, 0.4531, 0.9618], ["O", 0.4936, 0.9703, 0.9583], ["O", 0.8915, 0.0386, 0.748], ["O", 0.6805, 0.8352, 0.6544], ["Ga", 0.0889, 0.1336, 0.8803], ["O", 0.6531, 0.8126, 0.96], ["O", 0.0012, 0.1613, 0.6933], ["O", 0.641, 0.4972, 0.6975], ["O", 0.4259, 0.8465, 0.7076], ["Al", 0.811, 0.9267, 0.888], ["Ga", 0.6681, 0.8893, 0.8221], ["O", 0.7227, 0.0366, 0.6956], ["O", 0.4437, 0.0719, 0.8035], ["O", 0.281, 0.89, 0.8506], ["O", 0.4894, 0.8763, 0.821], ["O", 0.4236, 0.2465, 0.8426], ["O", 0.511, 0.6339, 0.9153], ["O", 0.825, 0.6546, 0.6535], ["O", 0.819, 0.8368, 0.6973], ["O", 0.3496, 0.3415, 0.6947], ["Ga", 0.8519, 0.4826, 0.7915], ["O", 0.5289, 0.4898, 0.8602], ["O", 0.0042, 0.6353, 0.7077], ["O", 0.955, 0.3493, 0.8511], ["O", 0.5054, 0.5062, 0.6525], ["O", 0.3817, 0.4254, 0.8008], ["Ga", 0.1365, 0.4609, 0.8674], ["Ga", 0.3562, 0.646, 0.9106], ["Ga", 0.8234, 0.1455, 0.7277], ["Ga", 0.0582, 0.5118, 0.7189], ["O", 0.8886, 0.6665, 0.8014], ["O", 0.1549, 0.8302, 0.9599], ["Ga", 0.5713, 0.662, 0.8757], ["Ga", 0.8656, 0.8646, 0.7351], ["Ga", 0.497, 0.3111, 0.6783], ["O", 0.846, 0.733, 0.9578], ["O", 0.0035, 0.4722, 0.7915], ["O", 0.7547, 0.739, 0.9001], ["Al", 0.2064, 0.0222, 0.742], ["O", 0.6514, 0.3075, 0.9606], ["O", 0.539, 0.1723, 0.6984], ["O", 0.2919, 0.6264, 0.958], ["O", 0.6927, 0.3145, 0.8013], ["O", 0.3583, 0.6653, 0.6517], ["O", 0.0119, 0.7349, 0.9047], ["Ga", 0.6651, 0.1547, 0.6706], ["O", 0.7865, 0.4494, 0.7524], ["O", 0.5933, 0.6957, 0.8063], ["Ga", 0.976, 0.6396, 0.6695], ["Ga", 0.0637, 0.8227, 0.792], ["O", 0.1478, 0.005, 0.8041], ["Ga", 0.9328, 0.1925, 0.8315], ["Al", 0.0161, 0.3286, 0.6743], ["O", 0.6991, 0.9723, 0.9058], ["Ga", 0.3212, 0.8971, 0.9397], ["O", 0.2262, 0.2259, 0.9092], ["Al", 0.6618, 0.6609, 0.9384], ["Ga", 0.0122, 0.8653, 0.9352], ["Ga", 0.1908, 0.1928, 0.9475], ["Al", 0.8506, 0.9926, 0.6759], ["O", 0.91, 0.3246, 0.7108], ["O", 0.1505, 0.6327, 0.8602], ["O", 0.767, 0.4777, 0.8685], ["O", 0.1692, 0.0325, 0.7048], ["O", 0.0614, 0.0205, 0.9619], ["Ga", 0.7566, 0.72, 0.7927], ["O", 0.8484, 0.1942, 0.6527], ["O", 0.992, 0.9938, 0.6519], ["Ga", 0.8246, 0.6146, 0.8969], ["O", 0.9229, 0.0819, 0.8632], ["Ga", 0.3927, 0.6818, 0.731], ["Ga", 0.6601, 0.9688, 0.9428], ["Ga", 0.6767, 0.5132, 0.7358], ["Al", 0.3191, 0.1407, 0.8963], ["Ga", 0.3315, 0.7409, 0.8418], ["O", 0.289, 0.6063, 0.8093], ["O", 0.8706, 0.3312, 0.9095], ["O", 0.1932, 0.3325, 0.8569], ["Ga", 0.3604, 0.3762, 0.8394], ["O", 0.8436, 0.9062, 0.8014], ["O", 0.3661, 0.2216, 0.9598], ["Ga", 0.6689, 0.6575, 0.6757], ["O", 0.3224, 0.1458, 0.6529], ["O", 0.6483, 0.1208, 0.7478], ["O", 0.697, 0.8296, 0.8571], ["O", 0.1289, 0.8196, 0.6533], ["O", 0.5342, 0.9848, 0.6521], ["Ga", 0.1546, 0.9915, 0.6658], ["Ga", 0.295, 0.053, 0.8324], ["O", 0.1449, 0.3186, 0.9628], ["O", 0.6908, 0.5138, 0.9239], ["Ga", 0.0021, 0.0558, 0.7846]]}, "structure_after_r2scan": {"lattice_angstrom": [[9.567, 5.524, 0.0], [-9.567, 5.524, 0.0], [0.0, 0.0, 45.78]], "sites_fractional": [["Ga", 0.9994, 0.4956, 0.6138], ["Ga", 0.1634, 0.8294, 0.6128], ["Ga", 0.9972, 0.9993, 0.6117], ["Ga", 0.1676, 0.3336, 0.6117], ["Ga", 0.334, 0.6645, 0.6125], ["Ga", 0.3338, 0.1658, 0.613], ["Ga", 0.5002, 0.5015, 0.6123], ["Ga", 0.6669, 0.8337, 0.6129], ["Ga", 0.5018, 0.9971, 0.6127], ["Ga", 0.6641, 0.3328, 0.613], ["Ga", 0.8321, 0.666, 0.6131], ["Ga", 0.8357, 0.1721, 0.6122], ["N", 0.1658, 0.6647, 0.5996], ["N", 0.3331, 0.9965, 0.5997], ["N", 0.1664, 0.165, 0.5987], ["N", 0.3344, 0.4996, 0.5979], ["N", 0.5009, 0.8314, 0.5984], ["N", 0.4982, 0.3331, 0.5989], ["N", 0.668, 0.6683, 0.5989], ["N", 0.8317, 0.002, 0.5991], ["N", 0.6663, 0.1668, 0.5988], ["N", 0.8329, 0.4989, 0.5995], ["N", 0.9983, 0.8322, 0.5985], ["N", 0.0011, 0.3341, 0.5978], ["Ga", 0.1664, 0.6661, 0.5566], ["Ga", 0.3334, 0.9993, 0.5566], ["Ga", 0.167, 0.1667, 0.5562], ["Ga", 0.3336, 0.5, 0.5559], ["Ga", 0.5002, 0.833, 0.5561], ["Ga", 0.4998, 0.3333, 0.5563], ["Ga", 0.667, 0.6669, 0.5563], ["Ga", 0.8328, 0.0002, 0.5562], ["Ga", 0.6666, 0.1667, 0.5563], ["Ga", 0.8334, 0.4997, 0.5567], ["Ga", 0.9996, 0.8328, 0.5561], ["Ga", 0.0002, 0.3338, 0.5558], ["N", 0.0, 0.5, 0.5422], ["N", 0.1667, 0.8333, 0.5422], ["N", 0.0, 0.0, 0.5422], ["N", 0.1667, 0.3333, 0.5422], ["N", 0.3333, 0.6667, 0.5422], ["N", 0.3333, 0.1667, 0.5422], ["N", 0.5, 0.5, 0.5422], ["N", 0.6667, 0.8333, 0.5422], ["N", 0.5, 0.0, 0.5422], ["N", 0.6667, 0.3333, 0.5422], ["N", 0.8333, 0.6667, 0.5422], ["N", 0.8333, 0.1667, 0.5422], ["Ga", 0.0, 0.5, 0.4994], ["Ga", 0.1667, 0.8333, 0.4994], ["Ga", 0.0, 0.0, 0.4994], ["Ga", 0.1667, 0.3333, 0.4994], ["Ga", 0.3333, 0.6667, 0.4994], ["Ga", 0.3333, 0.1667, 0.4994], ["Ga", 0.5, 0.5, 0.4994], ["Ga", 0.6667, 0.8333, 0.4994], ["Ga", 0.5, 0.0, 0.4994], ["Ga", 0.6667, 0.3333, 0.4994], ["Ga", 0.8333, 0.6667, 0.4994], ["Ga", 0.8333, 0.1667, 0.4994], ["N", 0.1667, 0.6667, 0.4854], ["N", 0.3333, 1.0, 0.4854], ["N", 0.1667, 0.1667, 0.4854], ["N", 0.3333, 0.5, 0.4854], ["N", 0.5, 0.8333, 0.4854], ["N", 0.5, 0.3333, 0.4854], ["N", 0.6667, 0.6667, 0.4854], ["N", 0.8333, 1.0, 0.4854], ["N", 0.6667, 0.1667, 0.4854], ["N", 0.8333, 0.5, 0.4854], ["N", 0.0, 0.8333, 0.4854], ["N", 1.0, 0.3333, 0.4854], ["Ga", 0.1667, 0.6667, 0.4427], ["Ga", 0.3333, 1.0, 0.4427], ["Ga", 0.1667, 0.1667, 0.4427], ["Ga", 0.3333, 0.5, 0.4427], ["Ga", 0.5, 0.8333, 0.4427], ["Ga", 0.5, 0.3333, 0.4427], ["Ga", 0.6667, 0.6667, 0.4427], ["Ga", 0.8333, 1.0, 0.4427], ["Ga", 0.6667, 0.1667, 0.4427], ["Ga", 0.8333, 0.5, 0.4427], ["Ga", 0.0, 0.8333, 0.4427], ["Ga", 1.0, 0.3333, 0.4427], ["N", 0.0, 0.5, 0.4287], ["N", 0.1667, 0.8333, 0.4287], ["N", 0.0, 0.0, 0.4287], ["N", 0.1667, 0.3333, 0.4287], ["N", 0.3333, 0.6667, 0.4287], ["N", 0.3333, 0.1667, 0.4287], ["N", 0.5, 0.5, 0.4287], ["N", 0.6667, 0.8333, 0.4287], ["N", 0.5, 0.0, 0.4287], ["N", 0.6667, 0.3333, 0.4287], ["N", 0.8333, 0.6667, 0.4287], ["N", 0.8333, 0.1667, 0.4287], ["Ga", 0.0, 0.5, 0.386], ["Ga", 0.1667, 0.8333, 0.386], ["Ga", 0.0, 0.0, 0.386], ["Ga", 0.1667, 0.3333, 0.386], ["Ga", 0.3333, 0.6667, 0.386], ["Ga", 0.3333, 0.1667, 0.386], ["Ga", 0.5, 0.5, 0.386], ["Ga", 0.6667, 0.8333, 0.386], ["Ga", 0.5, 0.0, 0.386], ["Ga", 0.6667, 0.3333, 0.386], ["Ga", 0.8333, 0.6667, 0.386], ["Ga", 0.8333, 0.1667, 0.386], ["N", 0.1667, 0.6667, 0.372], ["N", 0.3333, 1.0, 0.372], ["N", 0.1667, 0.1667, 0.372], ["N", 0.3333, 0.5, 0.372], ["N", 0.5, 0.8333, 0.372], ["N", 0.5, 0.3333, 0.372], ["N", 0.6667, 0.6667, 0.372], ["N", 0.8333, 1.0, 0.372], ["N", 0.6667, 0.1667, 0.372], ["N", 0.8333, 0.5, 0.372], ["N", 0.0, 0.8333, 0.372], ["N", 1.0, 0.3333, 0.372], ["H", 0.3333, 1.0, 0.3497], ["H", 0.1667, 0.1667, 0.3497], ["H", 0.3333, 0.5, 0.3497], ["H", 0.5, 0.8333, 0.3497], ["H", 0.6667, 0.6667, 0.3497], ["H", 0.6667, 0.1667, 0.3497], ["H", 0.8333, 0.5, 0.3497], ["H", 0.0, 0.8333, 0.3497], ["H", 1.0, 0.3333, 0.3497], ["Ga", 0.9962, 0.4994, 0.0017], ["Ga", 0.1635, 0.8329, 0.9999], ["Ga", 0.0063, 0.0021, 0.0005], ["Ga", 0.1651, 0.3342, 0.0033], ["Ga", 0.331, 0.6634, 0.9977], ["Ga", 0.3406, 0.1744, 0.9998], ["Ga", 0.5034, 0.5014, 0.0006], ["Ga", 0.6662, 0.8294, 0.0001], ["Ga", 0.5003, 0.9989, 0.9996], ["Ga", 0.6646, 0.333, 0.0014], ["Ga", 0.8361, 0.6772, 0.9969], ["Ga", 0.831, 0.1634, 0.0011], ["N", 0.166, 0.6662, 0.0136], ["N", 0.3345, 0.0025, 0.0126], ["N", 0.1716, 0.1699, 0.0148], ["N", 0.3353, 0.5014, 0.014], ["N", 0.4977, 0.8307, 0.0132], ["N", 0.5026, 0.3356, 0.0154], ["N", 0.6697, 0.6681, 0.0145], ["N", 0.8357, 0.9987, 0.0134], ["N", 0.6646, 0.1651, 0.0146], ["N", 0.8313, 0.5056, 0.0127], ["N", 0.0008, 0.8345, 0.0145], ["N", 0.9958, 0.3314, 0.0153], ["Ga", 0.1674, 0.6668, 0.0563], ["Ga", 0.3337, 0.0004, 0.056], ["Ga", 0.1676, 0.1666, 0.0571], ["Ga", 0.3346, 0.5013, 0.0566], ["Ga", 0.4993, 0.8324, 0.0561], ["Ga", 0.5001, 0.3336, 0.0572], ["Ga", 0.6678, 0.6668, 0.0565], ["Ga", 0.8337, 0.9993, 0.0564], ["Ga", 0.6659, 0.1661, 0.0569], ["Ga", 0.8328, 0.5018, 0.0561], ["Ga", 0.9995, 0.8325, 0.0566], ["Ga", 0.9991, 0.3328, 0.0575], ["N", 0.0, 0.5, 0.0707], ["N", 0.1667, 0.8333, 0.0707], ["N", 0.0, 0.0, 0.0707], ["N", 0.1667, 0.3333, 0.0707], ["N", 0.3333, 0.6667, 0.0707], ["N", 0.3333, 0.1667, 0.0707], ["N", 0.5, 0.5, 0.0707], ["N", 0.6667, 0.8333, 0.0707], ["N", 0.5, 0.0, 0.0707], ["N", 0.6667, 0.3333, 0.0707], ["N", 0.8333, 0.6667, 0.0707], ["N", 0.8333, 0.1667, 0.0707], ["Ga", 0.0, 0.5, 0.1135], ["Ga", 0.1667, 0.8333, 0.1135], ["Ga", 0.0, 0.0, 0.1135], ["Ga", 0.1667, 0.3333, 0.1135], ["Ga", 0.3333, 0.6667, 0.1135], ["Ga", 0.3333, 0.1667, 0.1135], ["Ga", 0.5, 0.5, 0.1135], ["Ga", 0.6667, 0.8333, 0.1135], ["Ga", 0.5, 0.0, 0.1135], ["Ga", 0.6667, 0.3333, 0.1135], ["Ga", 0.8333, 0.6667, 0.1135], ["Ga", 0.8333, 0.1667, 0.1135], ["N", 0.1667, 0.6667, 0.1274], ["N", 0.3333, 1.0, 0.1274], ["N", 0.1667, 0.1667, 0.1274], ["N", 0.3333, 0.5, 0.1274], ["N", 0.5, 0.8333, 0.1274], ["N", 0.5, 0.3333, 0.1274], ["N", 0.6667, 0.6667, 0.1274], ["N", 0.8333, 1.0, 0.1274], ["N", 0.6667, 0.1667, 0.1274], ["N", 0.8333, 0.5, 0.1274], ["N", 0.0, 0.8333, 0.1274], ["N", 1.0, 0.3333, 0.1274], ["Ga", 0.1667, 0.6667, 0.1702], ["Ga", 0.3333, 1.0, 0.1702], ["Ga", 0.1667, 0.1667, 0.1702], ["Ga", 0.3333, 0.5, 0.1702], ["Ga", 0.5, 0.8333, 0.1702], ["Ga", 0.5, 0.3333, 0.1702], ["Ga", 0.6667, 0.6667, 0.1702], ["Ga", 0.8333, 1.0, 0.1702], ["Ga", 0.6667, 0.1667, 0.1702], ["Ga", 0.8333, 0.5, 0.1702], ["Ga", 0.0, 0.8333, 0.1702], ["Ga", 1.0, 0.3333, 0.1702], ["N", 0.0, 0.5, 0.1842], ["N", 0.1667, 0.8333, 0.1842], ["N", 0.0, 0.0, 0.1842], ["N", 0.1667, 0.3333, 0.1842], ["N", 0.3333, 0.6667, 0.1842], ["N", 0.3333, 0.1667, 0.1842], ["N", 0.5, 0.5, 0.1842], ["N", 0.6667, 0.8333, 0.1842], ["N", 0.5, 0.0, 0.1842], ["N", 0.6667, 0.3333, 0.1842], ["N", 0.8333, 0.6667, 0.1842], ["N", 0.8333, 0.1667, 0.1842], ["Ga", 0.0, 0.5, 0.2269], ["Ga", 0.1667, 0.8333, 0.2269], ["Ga", 0.0, 0.0, 0.2269], ["Ga", 0.1667, 0.3333, 0.2269], ["Ga", 0.3333, 0.6667, 0.2269], ["Ga", 0.3333, 0.1667, 0.2269], ["Ga", 0.5, 0.5, 0.2269], ["Ga", 0.6667, 0.8333, 0.2269], ["Ga", 0.5, 0.0, 0.2269], ["Ga", 0.6667, 0.3333, 0.2269], ["Ga", 0.8333, 0.6667, 0.2269], ["Ga", 0.8333, 0.1667, 0.2269], ["N", 0.1667, 0.6667, 0.2409], ["N", 0.3333, 1.0, 0.2409], ["N", 0.1667, 0.1667, 0.2409], ["N", 0.3333, 0.5, 0.2409], ["N", 0.5, 0.8333, 0.2409], ["N", 0.5, 0.3333, 0.2409], ["N", 0.6667, 0.6667, 0.2409], ["N", 0.8333, 1.0, 0.2409], ["N", 0.6667, 0.1667, 0.2409], ["N", 0.8333, 0.5, 0.2409], ["N", 0.0, 0.8333, 0.2409], ["N", 1.0, 0.3333, 0.2409], ["H", 0.3333, 1.0, 0.2632], ["H", 0.1667, 0.1667, 0.2632], ["H", 0.3333, 0.5, 0.2632], ["H", 0.5, 0.8333, 0.2632], ["H", 0.6667, 0.6667, 0.2632], ["H", 0.6667, 0.1667, 0.2632], ["H", 0.8333, 0.5, 0.2632], ["H", 0.0, 0.8333, 0.2632], ["H", 1.0, 0.3333, 0.2632], ["Ga", 0.3349, 0.4987, 0.6741], ["Ga", 0.183, 0.8009, 0.8843], ["Al", 0.5735, 0.3556, 0.8675], ["O", 0.4121, 0.5428, 0.7529], ["O", 0.5225, 0.3502, 0.7527], ["O", 0.4901, 0.661, 0.6972], ["O", 0.0484, 0.2215, 0.8015], ["O", 0.3973, 0.658, 0.8681], ["O", 0.7405, 0.6944, 0.7526], ["O", 0.6317, 0.2215, 0.8607], ["O", 0.7908, 0.1446, 0.9611], ["O", 0.0338, 0.9018, 0.756], ["O", 0.2007, 0.6027, 0.7463], ["Al", 0.1683, 0.6059, 0.7841], ["Ga", 0.6339, 0.2725, 0.7632], ["Al", 0.4309, 0.6166, 0.7892], ["Ga", 0.4004, 0.9043, 0.7857], ["O", 0.2171, 0.1952, 0.7491], ["O", 0.9925, 0.49, 0.6543], ["O", 0.1809, 0.4843, 0.9076], ["Ga", 0.805, 0.3091, 0.9451], ["O", 0.2005, 0.7803, 0.7903], ["Ga", 0.3669, 0.3623, 0.7636], ["Ga", 0.6146, 0.1486, 0.8241], ["Ga", 0.4848, 0.0234, 0.723], ["O", 0.9766, 0.981, 0.9069], ["O", 0.3149, 0.7889, 0.9094], ["O", 0.7457, 0.0921, 0.8195], ["Ga", 0.8121, 0.3392, 0.8737], ["O", 0.4565, 0.7889, 0.7667], ["O", 0.1701, 0.4587, 0.6975], ["O", 0.5424, 0.5084, 0.962], ["O", 0.345, 0.9951, 0.7493], ["O", 0.6341, 0.3001, 0.6526], ["Al", 0.5453, 0.3677, 0.9401], ["Ga", 0.1764, 0.2127, 0.7072], ["Ga", 0.5026, 0.8194, 0.6731], ["O", 0.1665, 0.3569, 0.6508], ["O", 0.2625, 0.9853, 0.9131], ["O", 0.4926, 0.2799, 0.9034], ["O", 0.2031, 0.0749, 0.8657], ["Ga", 0.1308, 0.4683, 0.9455], ["O", 0.9725, 0.4561, 0.9619], ["O", 0.4927, 0.9722, 0.9583], ["O", 0.8909, 0.041, 0.7486], ["O", 0.6811, 0.8373, 0.6546], ["Ga", 0.0893, 0.1384, 0.8803], ["O", 0.6546, 0.8168, 0.9599], ["O", 0.0017, 0.1628, 0.6938], ["O", 0.6438, 0.4999, 0.6977], ["O", 0.4273, 0.8502, 0.7077], ["Al", 0.8121, 0.9318, 0.888], ["Ga", 0.6696, 0.8945, 0.8223], ["O", 0.7229, 0.0388, 0.6959], ["O", 0.4452, 0.076, 0.8038], ["O", 0.2852, 0.8966, 0.8509], ["O", 0.4907, 0.8804, 0.8213], ["O", 0.4253, 0.2522, 0.8424], ["O", 0.5109, 0.6368, 0.9157], ["O", 0.8259, 0.6563, 0.6538], ["O", 0.8191, 0.8389, 0.6979], ["O", 0.3497, 0.3428, 0.6947], ["Ga", 0.8534, 0.4864, 0.7919], ["O", 0.5301, 0.4947, 0.8605], ["O", 0.0033, 0.6357, 0.7082], ["O", 0.9558, 0.3552, 0.8511], ["O", 0.5065, 0.5094, 0.6528], ["O", 0.384, 0.4311, 0.801], ["Ga", 0.1374, 0.4656, 0.8674], ["Ga", 0.3564, 0.6491, 0.9107], ["Ga", 0.823, 0.1469, 0.7281], ["Ga", 0.0588, 0.5132, 0.7194], ["O", 0.8895, 0.6703, 0.8015], ["O", 0.1543, 0.8325, 0.9599], ["Ga", 0.5726, 0.667, 0.876], ["Ga", 0.8656, 0.8676, 0.7357], ["Ga", 0.4985, 0.3142, 0.6786], ["O", 0.8466, 0.7364, 0.9579], ["O", 0.005, 0.4762, 0.7917], ["O", 0.7564, 0.7446, 0.9004], ["Al", 0.2068, 0.0252, 0.7422], ["O", 0.6512, 0.3107, 0.9606], ["O", 0.5393, 0.1748, 0.6986], ["O", 0.2905, 0.6292, 0.9582], ["O", 0.6941, 0.3183, 0.8018], ["O", 0.3597, 0.6677, 0.652], ["O", 0.0127, 0.7408, 0.9042], ["Ga", 0.6657, 0.1575, 0.6709], ["O", 0.7884, 0.4535, 0.7528], ["O", 0.5944, 0.7009, 0.8066], ["Ga", 0.9762, 0.6404, 0.67], ["Ga", 0.0649, 0.8267, 0.7925], ["O", 0.1484, 0.0088, 0.8046], ["Ga", 0.9345, 0.1987, 0.8316], ["Al", 0.0169, 0.33, 0.6748], ["O", 0.6992, 0.9768, 0.9057], ["Ga", 0.3206, 0.8998, 0.9397], ["O", 0.2266, 0.2304, 0.9092], ["Al", 0.6628, 0.6647, 0.9384], ["Ga", 0.0121, 0.8692, 0.935], ["Ga", 0.191, 0.1965, 0.9474], ["Al", 0.8506, 0.9941, 0.6764], ["O", 0.9111, 0.3261, 0.7113], ["O", 0.1512, 0.6374, 0.8604], ["O", 0.7668, 0.4823, 0.8685], ["O", 0.1684, 0.0338, 0.705], ["O", 0.0624, 0.024, 0.9618], ["Ga", 0.7572, 0.7239, 0.7931], ["O", 0.8493, 0.1967, 0.653], ["O", 0.9912, 0.9947, 0.6523], ["Ga", 0.8252, 0.6194, 0.8968], ["O", 0.9235, 0.0865, 0.863], ["Ga", 0.3943, 0.6861, 0.7314], ["Ga", 0.6595, 0.9721, 0.9426], ["Ga", 0.6782, 0.5167, 0.7361], ["Al", 0.3194, 0.1451, 0.8965], ["Ga", 0.3327, 0.7453, 0.8421], ["O", 0.2908, 0.6117, 0.8093], ["O", 0.8708, 0.3375, 0.9094], ["O", 0.1942, 0.3374, 0.857], ["Ga", 0.362, 0.3822, 0.8396], ["O", 0.8447, 0.9101, 0.8016], ["O", 0.3667, 0.2275, 0.9599], ["Ga", 0.6702, 0.6597, 0.6761], ["O", 0.3219, 0.1476, 0.6533], ["O", 0.6489, 0.125, 0.7479], ["O", 0.6978, 0.8343, 0.8573], ["O", 0.1284, 0.8205, 0.6537], ["O", 0.5355, 0.9873, 0.6523], ["Ga", 0.154, 0.9926, 0.6661], ["Ga", 0.2968, 0.0582, 0.8327], ["O", 0.1438, 0.3214, 0.9627], ["O", 0.6922, 0.5178, 0.924], ["Ga", 0.0032, 0.06, 0.7851]]}, "definitions": "The barrier for holes is the channel's valence edge less the insulator's, and that for electrons is the insulator's conduction edge less the channel's. By our own rule, the glass's valence edge passes over one filled level for every 20 anions, which in oxides usually puts it 0.2 to 0.7 eV under the highest, and with nitrogen can put it further. Its conduction edge passes over up to as many empty levels that are spread over fewer than ten atoms.", "run_times": ["r²SCAN and HSE06 on the channel's crystal (4 atoms): 11 s on 16 vCPUs (Intel Xeon).", "melt, quench and vibrations of the glass with PET-MAD, 6 runs (125 atoms): 2,249 to 2,821 s each on 4 vCPUs (AMD EPYC).", "r²SCAN relaxation of the glass in the DFT code, 6 runs (125 atoms): 115 to 425 s each on 16 vCPUs (AMD EPYC, Intel Xeon).", "levels of the glass in the DFT code, once with HSE06 and twice with dielectric-dependent PBE0, 6 runs (125 atoms): 427 to 849 s each on 16 vCPUs (AMD EPYC, Intel Xeon).", "melt and quench of the insulator on the channel with PET-MAD, 10 runs (302 atoms): 1,309 to 2,416 s each on 16 vCPUs (AMD EPYC, Intel Xeon).", "r²SCAN relaxation of the stack in the DFT code, 10 runs (392 atoms): 257 to 1,077 s each on 16 vCPUs (AMD EPYC, Intel Xeon)."]}